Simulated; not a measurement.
{"title": "Diffusion of Y through NiAl, by Ni vacancies", "series": ["Guests in NiAl, on the Ni site", "Y in intermetallic compounds, on a host atom's site"], "method": "Plane-wave PAW DFT in our DFT code, in a neutral periodic cell of the ideal crystal, of fixed size, at 0 K, with no zero-point energy or spin–orbit coupling. The learned potential PET-OMat-S 1.0 proposed starting structures, and gives none of the values. r²SCAN relaxed them with quicker settings: a 2×2×2 k-mesh, a smearing of 0.2 eV, coarser grids, larger cores for a host's late metals, and plane waves that fade out around 390 eV. r²SCAN's energies are single points at those structures, on a 6×6×6 mesh (interpolated from a coarser one) with that cutoff at 510 eV and a search for lower electronic and magnetic states, and are extrapolated from a smearing of 0.1 eV to none. PBEsol, RPBE and optB86b-vdW gave single points on the coarse mesh, with spin only where r²SCAN has moments and with those structures stretched to each one's own lattice, and take r²SCAN's correction for the mesh.", "search": "The potential found 6 forms and tried 54 paths between them. r²SCAN then made 8 relaxations, screened the saddles that could matter by single points, and made 4 climbing-image elastic bands, from bent starts. No saddle's vibrations were calculated. The search allows one vacancy, within 5.2 Å of the guest, and at most one host atom on a wrong site, so it leaves out clusters of vacancies. This is diffusion through the perfect lattice, while in a real film grain boundaries are often much faster.", "definitions": "The migration barrier is the highest saddle of the lowest path found on which the guest can travel without end, over the defect's lowest form. The pair has to travel as a whole, so the vacancy must also get round the guest, or leave it and come back. A binding energy is positive where the two attract. The activation energies are the highest saddle over the lone guest on its site, with and without the cost of making the vacancy, and hold at low temperature while few guests are paired. But where a vacancy costs less than the binding energy, most guests on these sites are paired in equilibrium, so the one with equilibrium vacancies counts from the pair, and equals the migration barrier. Clusters aren't allowed for. A guest that prefers another sort of site has to pay that difference too. A removed host atom goes to a reservoir at either of two limits. Each is where the host meets that pure element (face-centred cubic Ni; face-centred cubic Al) or, if that comes first, where the other element's vacancies cost nothing. Each method has its own limits, which are named as in r²SCAN. These are outer bounds, which ignore antisites, the host's other compounds and any that the guest would form. A relaxation volume is by how much the defect would swell a free crystal, and directions are on the conventional cell's three axes.", "known_errors": "Against measurements, the main method's activation energies with equilibrium vacancies, taken at a pure element's chemical potential or midway between the two and not at these records' narrower limits, were 51% off on average (2.25 eV, and at worst 101% too high, for Mo in MoSi₂) for 10 cases in TiC, ZrC, NbC, NiAl, MoSi₂, TiSi₂, CoSi₂ and TiN, and 9 were too high. That misses our mark for the values. The other functionals erred alike. The cell's size and the search's limits explain a part. The rest, which wasn't tested, is probably that real samples are off stoichiometry, and diffuse by clusters of defects or along boundaries. So diffusion in a real film may be many decades faster. The barrier wasn't checked apart from the other terms. In tests, a final mesh 1.6 times as dense moved 9 barriers by 0.01 eV on average (0.4% of their size, and 0.03 eV at most), and 21 vacancies' formation energies by 0.03 eV on average (1.4% of their size, and 0.13 eV at most). Cells of twice the size moved 14 barriers by 0.09 eV on average (3.0% of their size, and 0.39 eV at most), and 12 vacancies' formation energies by 0.07 eV on average (2.3% of their size, and 0.29 eV at most). VASP in our DFT code's place moved 7 barriers by 0.01 eV on average (0.3% of their size, and 0.02 eV at most), and 4 vacancies' formation energies by 0.01 eV on average (0.3% of their size, and 0.02 eV at most). The search can miss a lower path or form. Of 53 routes that a test searched again, twice as hard and with other potentials, 4 ended with a saddle or a resting form over 0.1 eV lower, and 2 with one that much higher, by up to 23% of the barrier. Binding energies are less sure in proportion. The denser mesh moved 7 of them by 0.03 eV on average (9% of their size, and 0.06 eV at most), and the larger cells moved 10 by 0.04 eV (10%, and 0.14 eV at most).", "doubts": ["Some of these results are doubtful; see the notes after them."], "host": {"name": "NiAl", "structure": "CsCl type", "space_group": "Pm-3m (221)", "r²SCAN lattice constants, Å": [2.864, 2.864, 2.864], "r²SCAN bulk modulus, GPa": 176, "supercell": "108 sites, at least 12.15 Å from their images", "formation energy, eV per atom": {"r²SCAN": -0.67, "PBEsol": -0.67, "RPBE": -0.64, "optB86b-vdW": -0.66}, "r²SCAN mean Bader charges, e": {"Ni": -1.94, "Al": 1.94}, "r²SCAN chemical potentials, in eV from the pure elements'": {"Ni-rich": {"Ni": 0.0, "Al": -1.35}, "Al-rich (where Ni vacancies cost nothing)": {"Ni": -1.06, "Al": -0.29}}}, "values": {"migration barrier, eV": {"r²SCAN": 2.78, "PBEsol": 2.63, "RPBE": 2.43, "optB86b-vdW": 2.49}, "vacancy's formation energy, eV": {"against pure Ni": {"r²SCAN": 1.06, "PBEsol": 1.12, "RPBE": 1.04, "optB86b-vdW": 1.06}, "Ni-rich": {"r²SCAN": 1.06, "PBEsol": 1.12, "RPBE": 1.04, "optB86b-vdW": 1.06}, "Al-rich (where Ni vacancies cost nothing)": {"r²SCAN": 0.0, "PBEsol": 0.0, "RPBE": 0.0, "optB86b-vdW": 0.0}}, "activation energy with equilibrium vacancies, eV": {"Ni-rich": {"r²SCAN": 3.23, "PBEsol": 3.26, "RPBE": 2.99, "optB86b-vdW": 3.07}, "Al-rich (where Ni vacancies cost nothing)": {"r²SCAN": 2.78, "PBEsol": 2.63, "RPBE": 2.43, "optB86b-vdW": 2.49}}, "activation energy at a fixed concentration of vacancies, eV": {"PBEsol": 2.14, "RPBE": 1.95, "optB86b-vdW": 2.01}, "r²SCAN binding energy of a pair 4.96 Å apart, partly with the quicker settings, eV": 0.29, "the path's highest hop that moves the guest": {"in which": "an atom of Al moves 2.34 Å and the guest moves 2.16 Å", "its top over the lowest pair, eV": {"r²SCAN": 0.78, "PBEsol": 0.69, "RPBE": 0.63, "optB86b-vdW": 0.67}}, "directions": "That barrier is for travel in all three dimensions."}, "rates": {"about": "Each is log₁₀ of a rate in s⁻¹, as ν exp(−E/kT) with that functional's energy. ν is 4.8 THz, the frequency in a sine-shaped well of the limiting hop's r²SCAN height, length and mass. That leaves out the entropy and the number of equivalent hops, which can add two or more decades, and an error of 0.1 eV is 0.75 decades at 400 °C.", "one pair's passages over the highest saddle": {"100 °C": {"r²SCAN": -24.9, "PBEsol": -22.9, "RPBE": -20.1, "optB86b-vdW": -21.0}, "400 °C": {"r²SCAN": -8.1, "PBEsol": -7.0, "RPBE": -5.5, "optB86b-vdW": -6.0}, "800 °C": {"r²SCAN": -0.4, "PBEsol": 0.3, "RPBE": 1.3, "optB86b-vdW": 1.0}}}, "the lowest form, in r²SCAN": {"form": "The guest is on a site of Al, 0.38 Å from its centre. Empty or shared site: Ni (2.1 Å from the guest). An atom of Al (2.9 Å from the guest) stands on a site of Ni.", "guest's nearest atoms' distances, Å": {"Ni": [2.58, 2.58, 2.58, 2.71, 2.71, 2.71], "Al": [2.84, 2.84, 2.84, 2.86, 3.16, 3.16, 3.16]}, "guest's moment, μB": 0.0, "relaxation volume, Å³": 17.5, "atoms around the guest (x y z from it, Å)": "Ni 1.32 -1.32 1.78; Ni 1.32 1.79 -1.32; Ni -1.79 -1.32 -1.32; Ni -1.71 -1.23 1.71; Ni 1.23 1.71 1.71; Ni -1.70 1.71 -1.23; Al -0.27 -2.82 0.27; Al -0.27 0.27 -2.82; Al 2.82 0.27 0.27; Al -1.65 1.65 1.65; Al -0.15 0.15 3.15; Al -3.15 0.15 0.15; Al -0.15 3.15 0.15"}, "the highest saddle, in r²SCAN": {"on a hop in which": "an atom of Ni moves 3.15 Å", "guest's nearest atoms' distances, Å": {"Ni": [2.39, 2.65, 2.65, 2.7, 2.7, 2.72], "Al": [2.81, 2.86, 2.87, 2.9, 3.04]}, "guest's moment, μB": 0.0, "relaxation volume, Å³": 23.5, "atoms around the guest (x y z from it, Å)": "Ni 1.69 0.07 -1.69; Ni 1.29 -1.44 1.81; Ni -1.81 -1.44 -1.29; Ni 1.21 1.61 1.79; Ni -1.80 1.61 -1.22; Ni -1.67 -1.34 1.67; Al -1.66 1.55 1.66; Al -0.38 0.10 -2.84; Al 2.84 0.11 0.38; Al -0.26 -2.88 0.25; Al -0.16 3.03 0.16; Al -0.15 0.02 3.15; Al -3.16 0.02 0.15"}, "path": {"about": "Energies here are r²SCAN's with the quicker settings, over form A, which is the lowest with the final ones. These hops can be repeated without end, and each round advances the guest by 2.03 Å along [1 1 0] on average.", "forms": {"A": {"energy, eV": 0.0, "form": "The guest is on a site of Al, 0.38 Å from its centre. Empty or shared site: Ni (2.1 Å from the guest). An atom of Al (2.9 Å from the guest) stands on a site of Ni."}, "B": {"energy, eV": 0.12, "form": "The guest is on a site of Al, 0.31 Å from its centre. Empty or shared site: Ni (2.2 Å from the guest). An atom of Al (2.8 Å from the guest) stands on a site of Ni."}, "C": {"energy, eV": 0.33, "form": "The guest is on a site of Ni, 0.03 Å from its centre. Empty site: Ni (4.0 Å from the guest)."}}, "hops": [{"from": "A", "to": "B", "in which": "an atom of Ni moves 3.15 Å", "top, eV": 2.81}, {"from": "B", "to": "C", "in which": "an atom of Al moves 2.34 Å and the guest moves 2.16 Å", "top, eV": 0.77}, {"from": "C", "to": "B", "in which": "an atom of Al moves 2.34 Å and the guest moves 2.16 Å", "top, eV": 0.77}, {"from": "B", "to": "B", "in which": "an atom of Al moves 2.6 Å and an atom of Al moves 2.6 Å", "top, eV": 2.2}, {"from": "B", "to": "A", "in which": "an atom of Ni moves 3.15 Å", "top, eV": 2.81}]}, "notes_on_the_results": {"doubts": ["In r²SCAN the guest and a vacancy on the Ni sites still attract by 0.29 eV when 4.96 Å apart. If that comes from the cell's size, that site's solution, binding and activation energies are off by up to as much.", "A host atom's hop limits the path, and atoms can take wrong sites well under its top. Cycles with two host atoms on wrong sites weren't tried, so the barrier is an upper bound.", "The host's atoms are arranged otherwise in the lowest pair than round the lone vacancy. The other methods take r²SCAN's choice for each, which may itself make their binding energies differ."]}, "run_times": ["r²SCAN relaxation of the perfect supercell, in our DFT code (108 atoms): 32 s on 16 vCPUs (AMD EPYC).", "r²SCAN single points at the full cutoff, on the fine mesh with a search for lower electronic states, and on the coarse mesh, in our DFT code, 2 runs (107 to 108 atoms): 1,017 to 1,197 s each on 16 vCPUs (AMD EPYC).", "single points in PBEsol, RPBE, optB86b-vdW, in our DFT code, 2 runs (107 to 108 atoms): 82 to 93 s each on 8 vCPUs (AMD EPYC).", "relaxations of a reference crystal or molecule in each functional, in our DFT code, 8 runs (1 to 2 atoms): 6 to 23 s each on 8 vCPUs (AMD EPYC, Intel Xeon).", "a search for forms and paths with the learned potential PET-OMat-S 1.0, which only proposes structures (107 atoms): 564 s on 8 vCPUs (AMD EPYC).", "a stretch of the search for the lowest path, which is many r²SCAN relaxations and elastic bands, in our DFT code (107 atoms): 90 s on one H100.", "r²SCAN single points at the full cutoff, on the fine mesh with a search for lower electronic states, and on the coarse mesh, in our DFT code, 4 runs (107 to 108 atoms): 44 to 63 s each on one H100.", "single points in PBEsol, RPBE, optB86b-vdW, in our DFT code, 2 runs (107 to 108 atoms): 17 to 27 s each on one H100.", "a search for single sites' forms with the learned potential PET-OMat-S 1.0, which only proposes structures, 2 runs (107 to 108 atoms): 67 to 409 s each on 4 vCPUs (AMD EPYC).", "r²SCAN relaxations of one site, in our DFT code, 2 runs (107 to 108 atoms): 25 to 31 s each on 8 vCPUs (AMD EPYC)."]}